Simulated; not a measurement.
{"formula": "SrAg2Al", "space_group": "R-3m", "property": "relaxed structure and formation energy", "method": {"name": "r²SCAN", "program": "dft", "known_error": "On alloys and other crystals with few anions or none in our tests, it missed measured formation enthalpies by 0.05 eV per atom and volumes by 1.5% on average. Its competing phases and elements may have used any of our builds. Put on one zero, their energies agreed within 0.13 meV per atom in nine of ten, but about one magnetic run in fifty ended in another state."}, "notes": ["A learned potential took the relaxation's first steps, and DFT finished it. No distortion of lower symmetry was looked for, except any that an order of spins or orbitals brings, so the crystal may be unstable against one.", "The hull is built from a list of measured and predicted phases of these elements, in the same method. Most of those were relaxed by a learned potential and then loosely by DFT, which in a few left the potential's cell as it was.", "In our tests the cohesive energies of 22 transition metals missed by 0.4 eV per atom on average, and a compound carries its elements' errors in proportion.", "The states at the Fermi level are averaged over about 0.1 eV.", "The formation energy is relative to fcc Sr (ferromagnetic in r²SCAN, unlike the real metal; the moments lower that metal by about 8 meV per Sr atom), fcc Ag and fcc Al."], "values": {"formation_energy_eV_per_atom": -0.259, "energy_above_hull_meV_per_atom": 35, "cohesive_energy_eV_per_atom": 3.04, "band_gap_eV": 0.0, "states_at_fermi_level_per_eV_per_atom": 0.48, "unenhanced_sommerfeld_coefficient_mJ_per_K2_per_mol_of_atoms": 1.12, "density_g_per_cm3": 5.55, "volume_Å3_per_atom": 24.69, "magnetic_order": "none", "dimensions_of_bonding": 3, "is_polar": false, "nearest_neighbours_Å": {"Ag–Al": 2.69, "Sr–Ag": 3.22}, "neighbours": {"Sr": "8 Ag (2 at 3.22 and 6 at 3.45 Å) and 6 Al at 3.79 Å", "Ag": "3 Al at 2.69 Å, 3 Ag at 2.83 Å and 4 Sr (1 at 3.22 and 3 at 3.45 Å)", "Al": "6 Ag at 2.69 Å and 6 Sr at 3.79 Å [distorted icosahedron]"}, "lowest_mixture_of_other_formulas": [{"formula": "SrAg2", "space_group": "Imma", "share_of_atoms": 0.5, "formation_energy_eV_per_atom": -0.287, "structure_is_from": "the Materials Project"}, {"formula": "SrAg2Al3", "space_group": "P6/mmm", "share_of_atoms": 0.5, "formation_energy_eV_per_atom": -0.302, "structure_is_from": "Alexandria"}], "energy_above_that_mixture_meV_per_atom": 35}, "structure": {"cell": {"a": 4.583, "c": 16.285}, "sites": [["Sr", "3a", 0, 0, 0], ["Ag", "6c", 0, 0, 0.1975], ["Al", "3b", 0, 0, 0.5]], "relaxed_in": "r²SCAN", "before_relaxation": {"source": "a calculated one from the Alexandria database", "space_group": "R-3m", "cell": {"a": 4.614, "c": 16.318}, "sites": [["Sr", "3a", 0, 0, 0], ["Ag", "6c", 0, 0, 0.1999], ["Al", "3b", 0, 0, 0.5]]}}, "notes_on_the_results": {"notes": ["Another structure of this formula, one from Alexandria in space group Pnma, lies 4 meV per atom below the crystal, which counts as a tie, and its volume is about 7% smaller.", "No lower state came from starting with parallel spins."]}, "run_times": {"relaxation_and_ground_state": ["The learned potential PET-MAD, first guess at the structure, which DFT may not use (4 atoms): 14 s on 4 vCPUs (Intel Xeon).", "r²SCAN single point, 4 runs (4 atoms): from 4 s (320 k-points, light settings) to 9 s (320 k-points, spin-polarised, light settings) on 4 vCPUs, summing to 28 s.", "r²SCAN relaxation (4 atoms, 448 k-points, 5 steps): 11 s on 4 vCPUs (AMD EPYC).", "r²SCAN relaxation (4 atoms, 2,560 k-points, 5 steps): 11 s on 16 vCPUs (AMD EPYC).", "r²SCAN single point with band energies (4 atoms, 675 k-points, bands at 208 k-points): 15 s on 4 vCPUs (AMD EPYC).", "Together these used 7.5 vCPU-minutes."]}}